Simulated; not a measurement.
{"series": "Sb in place of P at the dislocations of AlP", "what_changes": "the dislocation", "about": "These values are gathered from the members' own records, and the series may have further members that aren't given here. A pair of members is compared in the methods that have both. The methods disagree on it if two put it in opposite orders, each by more than any stated margin, and it's otherwise too close to tell if one is within that margin. Signs are counted likewise. A percentage is null where the mean size is within the margin. Agreement between methods doesn't show that they're right.", "quantities": [{"quantity": "the binding energy at the best place found, with the Fermi level at mid-gap unless a note says otherwise, in eV (positive for attraction)", "methods_and_checks": ["Plane-wave PAW DFT, on periodic arrays of dislocations 1 to 4 nm apart. r²SCAN relaxed the structures, and the other methods are single points. This kind of calculation missed its small check against measurements. In Si, r²SCAN binds neutral O 44% and neutral B 90% more strongly than measured, and neutral Au 53% more weakly, though measurements average over sites. A weaker check of sites, mostly against images of nitride alloys, passed with 9 of 10: in eight cases in GaN, AlN and diamond (four from one experiment) r²SCAN puts the solute on the observed side of the core, as its size alone would, and in GaN it picks the dislocation that gathers more Al, but not the one that gathers more Mg. Binding energies in other hosts, and the charge levels, are unchecked."], "members": [{"member": "30° Shockley partial (Al core)", "note": "Its charge is +2 at the core and 0 in the perfect crystal. Its Fermi level is 55% of the way up the gap. In HSE06 the clean cell would itself take up charge at that Fermi level, so the neutral line isn't the true reference there. Its record lists other doubts.", "HSE06": 0.4}, {"member": "30° Shockley partial (P core)", "note": "In r²SCAN the clean cell would itself take up charge at that Fermi level, so the neutral line isn't the true reference there.", "r²SCAN": 0.48, "HSE06": 0.46, "dielectric-dependent r²SCAN hybrid": 0.47}]}]}